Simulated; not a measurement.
{"formula": "Mn3In2F8", "space_group": "C2/m", "property": "infrared spectrum", "method": {"name": "r²SCAN+U+rVV10 (U = 1.7 eV on Mn), from the harmonic vibrations at Γ and the Born charges, with those charges from Berry phases, and with the electronic permittivity in HSE06", "program": "dft", "known_error": "In our tests of r²SCAN on 200 measured infrared and Raman lines of 41 crystals, half of the frequencies were within 1.6% and nine in ten within 7%, soft ones worst, but no intensity was compared with a measurement; none of those tests was on a magnet."}, "notes": ["In our tests HSE06's electronic permittivity was 5% below the measured one in MnO, and 7 to 25% below PBEsol+U's in four oxides.", "By symmetry, the optical modes are 10Ag + 8Bg, seen in Raman spectra alone; and 7Au + 11Bu, seen in infrared spectra alone.", "Only a few kinds of bond are examined in naming a mode's motion, so it may also stretch others.", "The magnetic order has less symmetry than the atoms, and the modes are averaged over its domains, so any splitting that it causes is left out.", "The lines are at their harmonic, transverse frequencies. Stability away from Γ wasn't calculated. Intensities are areas, averaged over directions and for a mole of the formula as it's written. A relative one has the largest as 100, and is null where symmetry forbids the line. Brackets give the direction of the field that is absorbed. Only the main shares of the kinetic energy are given.", "The remaining notes are on the crystal's structure and ground state.", "In our tests on five chlorides and bromides, the gap in r²SCAN with a U was up to 1.5 eV too narrow. We have tested no fluoride, whose gap may be several eV too narrow.", "r²SCAN+U+rVV10 can choose the wrong magnetic order, or give one to a crystal that really has none."], "caution": "Some of these results are doubtful; see the notes after them.", "values": {"infrared_active_lines": 18, "strongest_line_cm-1": 326, "its_intensity_km_per_mol": 867, "total_intensity_km_per_mol": 3477, "highest_polar_longitudinal_frequency_cm-1": 441, "lines": [{"frequency_cm-1": 44, "symmetry": "Bg", "relative_intensity": null, "raman_active": true, "kinetic_energy": "In 60%, Mn 26%"}, {"frequency_cm-1": 68, "symmetry": "Bu (⊥ b)", "relative_intensity": 1, "raman_active": false, "kinetic_energy": "Mn 47%, F 29%, In 24%"}, {"frequency_cm-1": 68, "symmetry": "Ag", "relative_intensity": null, "raman_active": true, "kinetic_energy": "In 97%"}, {"frequency_cm-1": 75, "symmetry": "Au (∥ b)", "relative_intensity": 2, "raman_active": false, "kinetic_energy": "In 47%, Mn 33%, F 20%"}, {"frequency_cm-1": 82, "symmetry": "Bg", "relative_intensity": null, "raman_active": true, "kinetic_energy": "F 64%, In 23%"}, {"frequency_cm-1": 89, "symmetry": "Ag", "relative_intensity": null, "raman_active": true, "kinetic_energy": "In 96%"}, {"frequency_cm-1": 96, "symmetry": "Bu (⊥ b)", "relative_intensity": 5, "raman_active": false, "kinetic_energy": "In 35%, Mn 35%, F 31%"}, {"frequency_cm-1": 104, "symmetry": "Bu (⊥ b)", "relative_intensity": 13, "raman_active": false, "kinetic_energy": "F 42%, In 40%, Mn 18%"}, {"frequency_cm-1": 116, "symmetry": "Ag", "relative_intensity": null, "raman_active": true, "kinetic_energy": "F 97%"}, {"frequency_cm-1": 120, "symmetry": "Bg", "relative_intensity": null, "raman_active": true, "kinetic_energy": "Mn 46%, F 43%"}, {"frequency_cm-1": 140, "symmetry": "Au (∥ b)", "relative_intensity": 16, "raman_active": false, "kinetic_energy": "F 74%, Mn 20%"}, {"frequency_cm-1": 142, "symmetry": "Bu (⊥ b)", "relative_intensity": 2, "raman_active": false, "kinetic_energy": "F 68%, Mn 19%"}, {"frequency_cm-1": 153, "symmetry": "Bg", "relative_intensity": null, "raman_active": true, "kinetic_energy": "Mn 64%, F 32%"}, {"frequency_cm-1": 162, "symmetry": "Bu (⊥ b)", "relative_intensity": 23, "raman_active": false, "kinetic_energy": "F 81%, Mn 19%"}, {"frequency_cm-1": 173, "symmetry": "Ag", "relative_intensity": null, "raman_active": true, "kinetic_energy": "F 91%"}, {"frequency_cm-1": 179, "symmetry": "Au (∥ b)", "relative_intensity": 0, "raman_active": false, "kinetic_energy": "F 48%, Mn 48%"}, {"frequency_cm-1": 223, "symmetry": "Ag", "relative_intensity": null, "raman_active": true, "kinetic_energy": "F 67%, Mn 30%"}, {"frequency_cm-1": 225, "symmetry": "Bg", "relative_intensity": null, "raman_active": true, "kinetic_energy": "F 99%", "motion": "stretches Mn–F"}, {"frequency_cm-1": 239, "symmetry": "Au (∥ b)", "relative_intensity": 16, "raman_active": false, "kinetic_energy": "F 97%", "motion": "stretches Mn–F"}, {"frequency_cm-1": 240, "symmetry": "Bu (⊥ b)", "relative_intensity": 2, "raman_active": false, "kinetic_energy": "F 80%, Mn 19%"}, {"frequency_cm-1": 248, "symmetry": "Ag", "relative_intensity": null, "raman_active": true, "kinetic_energy": "F 96%", "motion": "stretches Mn–F"}, {"frequency_cm-1": 249, "symmetry": "Bu (⊥ b)", "relative_intensity": 4, "raman_active": false, "kinetic_energy": "F 49%, Mn 47%"}, {"frequency_cm-1": 252, "symmetry": "Bg", "relative_intensity": null, "raman_active": true, "kinetic_energy": "F 95%", "motion": "stretches Mn–F"}, {"frequency_cm-1": 265, "symmetry": "Ag", "relative_intensity": null, "raman_active": true, "kinetic_energy": "F 91%", "motion": "stretches Mn–F"}, {"frequency_cm-1": 300, "symmetry": "Bg", "relative_intensity": null, "raman_active": true, "kinetic_energy": "F 78%, Mn 22%", "motion": "stretches Mn–F"}, {"frequency_cm-1": 301, "symmetry": "Bu (⊥ b)", "relative_intensity": 29, "raman_active": false, "kinetic_energy": "F 69%, Mn 31%", "motion": "stretches Mn–F"}, {"frequency_cm-1": 303, "symmetry": "Au (∥ b)", "relative_intensity": 84, "raman_active": false, "kinetic_energy": "F 63%, Mn 37%", "motion": "stretches Mn–F"}, {"frequency_cm-1": 317, "symmetry": "Bu (⊥ b)", "relative_intensity": 87, "raman_active": false, "kinetic_energy": "F 68%, Mn 32%", "motion": "stretches Mn–F"}, {"frequency_cm-1": 326, "symmetry": "Bu (⊥ b)", "relative_intensity": 100, "raman_active": false, "kinetic_energy": "F 60%, Mn 40%", "motion": "stretches Mn–F"}, {"frequency_cm-1": 332, "symmetry": "Bg", "relative_intensity": null, "raman_active": true, "kinetic_energy": "F 75%, Mn 25%", "motion": "stretches Mn–F"}, {"frequency_cm-1": 334, "symmetry": "Au (∥ b)", "relative_intensity": 14, "raman_active": false, "kinetic_energy": "F 73%, Mn 27%", "motion": "stretches Mn–F"}, {"frequency_cm-1": 353, "symmetry": "Ag", "relative_intensity": null, "raman_active": true, "kinetic_energy": "F 63%, Mn 36%", "motion": "stretches Mn–F"}, {"frequency_cm-1": 377, "symmetry": "Bu (⊥ b)", "relative_intensity": 1, "raman_active": false, "kinetic_energy": "F 67%, Mn 33%", "motion": "stretches Mn–F"}, {"frequency_cm-1": 379, "symmetry": "Au (∥ b)", "relative_intensity": 0, "raman_active": false, "kinetic_energy": "F 97%", "motion": "stretches Mn–F"}, {"frequency_cm-1": 384, "symmetry": "Ag", "relative_intensity": null, "raman_active": true, "kinetic_energy": "F 100%", "motion": "stretches Mn–F"}, {"frequency_cm-1": 398, "symmetry": "Ag", "relative_intensity": null, "raman_active": true, "kinetic_energy": "F 91%", "motion": "stretches Mn–F"}]}, "structure": {"cell": {"a": 13.932, "b": 6.368, "c": 5.527, "beta": 108.97}, "sites": [["Mn", "2a", 0, 0, 0], ["Mn", "4h", 0, 0.2587, 0.5], ["In", "4i", 0.3064, 0, 0.8455], ["F", "4i", 0.0775, 0, 0.3972], ["F", "4i", 0.4095, 0, 0.5707], ["F", "8j", 0.0812, 0.2463, 0.8957]], "relaxed_in": "r²SCAN+U+rVV10 (U = 1.7 eV on Mn)", "starting_structure": "a calculated one from the Alexandria database"}, "ground_state": {"method": "r²SCAN+U+rVV10", "program": "dft", "energy_above_hull_meV_per_atom": 88, "magnetic_order": "antiferromagnetic", "kind_of_order_is_decided_in_this_method": false}, "notes_on_the_results": {"notes": ["The second strongest line, at 317 cm⁻¹, is 87% as strong as the strongest, so a small error could make them change places.", "The Born charges, as means over directions and each element's atoms, are 2.39 for Mn, 1.59 for In and −1.30 for F. A line's dipole needn't follow from the mean Born charges, since their principal values run from 1.33 to 2.02 for In and from −2.21 to −0.68 for F.", "The remaining notes are on the crystal's structure and ground state.", "The magnetic order is undecided, since the lowest states are too close to rank with confidence.", "The gap depends on the order: in r²SCAN+U+rVV10 and on the same k-points, another state, with a net moment of 15.0 μB per formula unit, has a gap that is 0.15 eV narrower."]}, "run_times": {"this_property": ["r²SCAN+U+rVV10 finite-difference Γ-point phonons with their ground state (26 atoms, 24 k-points, spin-polarised): 7.3 min on 16 vCPUs (AMD EPYC).", "r²SCAN+U+rVV10 single point with Berry-phase polarisation, 40 runs (26 atoms, 24 k-points, spin-polarised): 11 to 50 s each on 16 vCPUs, summing to 13 min.", "HSE06 single point (26 atoms, 8 k-points, spin-polarised): 25 s on 16 vCPUs (AMD EPYC).", "HSE06 DFPT permittivity and Born charges with their ground state (26 atoms, 8 k-points, further k-points of its own for the field's response, spin-polarised): 10 min on 32 vCPUs (Intel Xeon).", "Together these used 11 vCPU-hours."]}}